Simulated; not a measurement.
{"formula": "CeAuCd", "space_group": "P-62m", "property": "a calculation that gave no result", "of": {"calculation": "a slab", "settings": {"faces": 3, "most_electrons": 2100, "hybrid_electrons": 1200, "states": true, "thickness": 12, "hybrid": false}, "face": "(1 0 -1 0)"}, "method": {"name": "a slab, for the crystal as relaxed in r²SCAN", "program": "dft"}, "notes": ["The remaining notes are on the crystal's structure and ground state.", "r²SCAN leaves the 4f electron of trivalent Ce at the Fermi level, which can make an insulator a metal. A partly filled 4f shell has several states in r²SCAN, and a calculation can end in one that is up to 0.1 eV per atom above the lowest.", "r²SCAN can give a metal moments that are too large, or that the real one lacks, and can choose the wrong order."], "caution": "Some of these results are doubtful; see the notes after them.", "structure": {"cell": {"a": 7.917, "c": 4.074}, "sites": [["Ce", "3f", 0.4085, 0, 0], ["Au", "1a", 0, 0, 0], ["Au", "2d", "1/3", "2/3", 0.5], ["Cd", "3g", 0.7467, 0, 0.5]], "relaxed_in": "r²SCAN", "starting_structure": "a measured one from the Crystallography Open Database"}, "ground_state": {"method": "r²SCAN", "program": "dft", "energy_above_hull_meV_per_atom": 0, "magnetic_order": "ferromagnetic", "kind_of_order_is_decided_in_this_method": false}, "notes_on_the_results": {"notes": ["Those differ slightly, which adds to the error of any difference between the runs, and can by itself fail a check.", "The slab of (1 0 -1 0) gave no values. A run needed more time or memory than it was given.", "The remaining notes are on the crystal's structure and ground state.", "Learned potentials relaxed some other structures of this formula and put them higher, and DFT didn't calculate them, so one may still be lower.", "The magnetic order is undecided, since the lowest states are too close to rank with confidence.", "Spin–orbit coupling takes the ground state's density of states at the Fermi level from 0.85 to 1.56 per eV per atom. So large a change may come from a sharp peak, and is then unreliable."]}, "run_times": {"this_calculation": ["The learned potential PET-OMat, first guess at the structure, which DFT may not use (9 atoms): 13 s on 4 vCPUs (AMD EPYC).", "The learned potential PET-OMat, screening and relaxations of candidate slabs, 3 runs (at most 96 atoms): from 27 s (1 face) to 4.4 min (10 faces) on 16 vCPUs, summing to 5.7 min.", "r²SCAN relaxation in a fixed cell (27 atoms, 25 k-points, spin-polarised, cell with vacuum, 16 steps): 16 min on 16 vCPUs (AMD EPYC).", "r²SCAN single point (27 atoms, 49 k-points, spin-polarised, cell with vacuum): 13 min on 16 vCPUs (Intel Xeon).", "r²SCAN single point, with its SCF unconverged, 2 runs (spin-polarised): 14 min (27 atoms, 49 k-points, cell with vacuum) and 19 min (9 atoms, 931 k-points) on 16 vCPUs (AMD EPYC).", "r²SCAN single point (9 atoms, 931 k-points, spin-polarised): 23 min on 32 vCPUs (AMD EPYC).", "r²SCAN single point, 2 runs (spin-polarised): 5.6 min (9 atoms, 784 k-points) and 78 min (27 atoms, 49 k-points, cell with vacuum) on 16 vCPUs (AMD EPYC).", "r²SCAN relaxation in a fixed cell, with its SCF unconverged, 3 runs (25 k-points, spin-polarised, cell with vacuum): from 5.6 min (27 atoms) to 1.9 h (36 atoms) on 16 vCPUs (AMD EPYC), summing to 2.6 h.", "r²SCAN relaxation in a fixed cell, out of memory (36 atoms, 25 k-points, spin-polarised, cell with vacuum): 3 s on 32 vCPUs (AMD EPYC).", "r²SCAN relaxation in a fixed cell (27 atoms, 25 k-points, spin-polarised, cell with vacuum, 12 steps): 3.3 h on 16 vCPUs (AMD EPYC).", "Together these used 148 vCPU-hours."]}}